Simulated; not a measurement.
{"formula": "ScMgAu", "space_group": "Pnma", "property": "relaxed structure and formation energy", "method": {"name": "r²SCAN", "program": "our DFT code", "known_error": "On alloys and other crystals with few anions or none in our tests, it missed measured formation enthalpies by 0.05 eV per atom and volumes by 1.5% on average. Its competing phases and elements may have used any of our builds. Put on one zero, their energies agreed within 0.13 meV per atom in nine of ten, but about one magnetic run in fifty ended in another state."}, "notes": ["A learned potential took the relaxation's first steps, and DFT finished it. No distortion of lower symmetry was looked for, except any that an order of spins or orbitals brings, so the crystal may be unstable against one.", "The values with spin–orbit coupling rest on a further run, with no atom moved. All the others leave it out. In our tests on six compounds, our DFT code and VASP differed by 0.01 eV per atom on average in the coupling's effect on the formation energy.", "The hull is built from a list of measured and predicted phases of these elements, in the same method. Most of those were relaxed by a learned potential and then loosely by DFT, which in a few left the potential's cell as it was.", "In our tests the cohesive energies of 22 transition metals missed by 0.4 eV per atom on average, and a compound carries its elements' errors in proportion.", "The states at the Fermi level are averaged over about 0.1 eV.", "The formation energy is relative to hcp Sc (ferromagnetic in r²SCAN, unlike the real metal; the moments lower that metal by about 40 meV per Sc atom), hcp Mg and fcc Au."], "values": {"formation_energy_eV_per_atom": -0.667, "energy_above_hull_meV_per_atom": 0, "cohesive_energy_eV_per_atom": 3.72, "band_gap_eV": 0.0, "states_at_fermi_level_per_eV_per_atom": 0.48, "unenhanced_sommerfeld_coefficient_mJ_per_K2_per_mol_of_atoms": 1.14, "density_g_per_cm3": 7.48, "volume_Å3_per_atom": 19.7, "magnetic_order": "none", "formation_energy_with_spin_orbit_eV_per_atom": -0.695, "band_gap_with_spin_orbit_eV": 0.0, "states_at_fermi_level_with_spin_orbit_per_eV_per_atom": 0.45, "dimensions_of_bonding": 3, "is_polar": false, "nearest_neighbours_Å": {"Sc–Au": 2.79, "Mg–Au": 2.92}, "neighbours": {"Sc": "5 Au (1 at 2.79, 3 at 2.80 and 1 at 3.13 Å), 6 Mg at 3.14 to 3.19 Å and 2 Sc at 3.61 Å", "Mg": "6 Au at 2.92 to 3.52 Å, 2 Mg at 2.99 Å and 6 Sc at 3.14 to 3.19 Å", "Au": "5 Sc (1 at 2.79, 3 at 2.80 and 1 at 3.13 Å) and 6 Mg at 2.92 to 3.52 Å"}, "shortest_distances_of_other_pairs_Å": {"Au–Au": 3.9}, "lowest_mixture_of_other_formulas": [{"formula": "Sc2MgAu2", "space_group": "P4/mbm", "share_of_atoms": 0.417, "formation_energy_eV_per_atom": -0.743, "structure_is_from": "OQMD"}, {"formula": "Mg3Au", "space_group": "P6_3cm", "share_of_atoms": 0.333, "formation_energy_eV_per_atom": -0.434, "structure_is_from": "the Materials Project"}, {"formula": "Sc2Au", "space_group": "Pnma", "share_of_atoms": 0.25, "formation_energy_eV_per_atom": -0.715, "structure_is_from": "the Materials Project"}], "energy_above_that_mixture_meV_per_atom": -34}, "structure": {"cell": {"a": 5.914, "b": 4.741, "c": 8.431}, "sites": [["Sc", "4c", 0.2002, 0.25, 0.0795], ["Mg", "4c", 0.0168, 0.25, 0.7231], ["Au", "4c", 0.2292, 0.25, 0.4107]], "relaxed_in": "r²SCAN", "before_relaxation": {"source": "a calculated one from the Open Quantum Materials Database", "space_group": "Pnma", "cell": {"a": 5.939, "b": 4.66, "c": 8.491}, "sites": [["Sc", "4c", 0.1983, 0.25, 0.0765], ["Mg", "4c", 0.0215, 0.25, 0.7221], ["Au", "4c", 0.2263, 0.25, 0.4049]]}}, "notes_on_the_results": {"notes": ["Another structure of this formula, one built by analogy with a form of YMgAu, in space group P-62m, lies 23 meV per atom above the crystal.", "The relaxed crystal is itself among the listed phases, one from OQMD.", "No lower state came from starting with parallel or opposed spins."]}, "run_times": {"relaxation_and_ground_state": ["The learned potential PET-MAD, first guess at the structure, which DFT may not use (12 atoms): 13 s on 4 vCPUs (AMD EPYC).", "Our DFT code, r²SCAN single point, 8 runs (12 atoms): from 10 s (144 k-points, light settings) to 42 s (144 k-points, spin-polarised, light settings) on 4 vCPUs, summing to 3.2 min.", "Our DFT code, r²SCAN single point, 4 runs: from 7 s (12 atoms, 144 k-points, spin-polarised, light settings) to 50 s (24 atoms, 72 k-points, spin-polarised, light settings) on 16 vCPUs, summing to 1.7 min.", "Our DFT code, r²SCAN relaxation (12 atoms, 180 k-points, 5 steps): 7 s on 16 vCPUs (AMD EPYC).", "Our DFT code, r²SCAN single point with band energies (12 atoms, 180 k-points, bands at 188 k-points): 19 s on 16 vCPUs (Intel Xeon).", "Our DFT code, r²SCAN single point with density of states (12 atoms, 90 k-points, 720-point k-mesh for the density of states): 7 s on 16 vCPUs (AMD EPYC).", "Our DFT code, r²SCAN+SOC single point with density of states (12 atoms, 90 k-points, 720-point k-mesh for the density of states): 28 s on 16 vCPUs (AMD EPYC).", "Together these used 57 vCPU-minutes."]}}